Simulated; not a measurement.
{"formula": "CeZrTaN3", "space_group": "P2_1/m", "property": "plasma frequency and Fermi velocity", "method": {"name": "r²SCAN", "program": "The DFT code and BoltzTraP2 26.3.1", "known_error": "In our tests on 28 metals, its plasma frequencies missed the measured ones by 13% in the median and were mostly too high, most of all in the magnets Fe and FeSn, at 1.7 and 2.6 times the measured."}, "notes": ["BoltzTraP2 interpolated the bands from 980 irreducible k-points. The sums over the Fermi surface are at 300 K, without spin–orbit coupling. The plasma frequency is Drude's, unscreened. All electrons are taken to have one mean free path λ, which isn't calculated. Correlations that make electrons heavier are left out.", "Where Ce's 4f states lie at the Fermi level, their correlation can make the real velocity and plasma frequency far lower.", "The remaining notes are on the crystal's structure and ground state.", "r²SCAN leaves the 4f electron of trivalent Ce at the Fermi level, which can make an insulator a metal. A partly filled 4f shell has several states in r²SCAN, and a calculation can end in one that is up to 0.1 eV per atom above the lowest."], "values": {"plasma_frequency_eV": 1.73, "rms_fermi_velocity_1e5_m_per_s": 2.17, "resistivity_times_mean_free_path_1e-16_ohm_m2": 37.6, "lowest_plasma_frequency_eV": 1.56, "highest_plasma_frequency_eV": 1.83, "resistivity_times_mean_free_path_along_best_axis_1e-16_ohm_m2": 34.7, "resistivity_times_mean_free_path_along_worst_axis_1e-16_ohm_m2": 44.1}, "structure": {"cell": {"a": 5.666, "b": 3.272, "c": 8.487, "beta": 103.17}, "sites": [["Ce", "2e", 0.1439, 0.25, 0.1902], ["Zr", "2e", 0.7326, 0.25, 0.4506], ["Ta", "2e", 0.3776, 0.25, 0.8629], ["N", "2e", 0.0617, 0.25, 0.6614], ["N", "2e", 0.5411, 0.25, 0.6576], ["N", "2e", 0.7497, 0.25, 0.0108]], "relaxed_in": "r²SCAN", "starting_structure": "a calculated one from the Alexandria database"}, "ground_state": {"method": "r²SCAN", "program": "dft", "energy_above_hull_meV_per_atom": 2, "magnetic_order": "none"}, "notes_on_the_results": {"notes": ["The plasma frequency is 1.83 eV at 10° from the normal to the bc plane, 1.79 along b and 1.56 at 10° from c, with a root mean square of 1.73. On their own k-mesh, these sums have 0.31 states per eV and atom at the Fermi level.", "The resistivity times λ is 34.7 × 10⁻¹⁶ Ω m² along b, 35.4 at 4° from the normal to the bc plane and 44.1 at 4° from c, with a harmonic mean of 37.6."]}, "run_times": {"this_property": ["r²SCAN single point with band energies, 5 runs (12 atoms, 288 k-points): from 17 s (bands at 320 k-points) to 40 s (bands at 980 k-points) on 16 vCPUs (Intel Xeon), summing to 2.4 min.", "BoltzTraP2, band interpolation and Boltzmann transport, 3 runs (12 atoms): from 5 s (9 bands, 137 irreducible k-points) to 6 s (8 bands, 980 irreducible k-points) on 4 vCPUs (Intel Xeon), summing to 17 s.", "Together these used 39 vCPU-minutes."]}}